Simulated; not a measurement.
{"formula": "Ga2O3", "space_group": "C2/m", "property": "the elastic constants, and the bulk, shear and Young's moduli", "method": {"name": "small strains, starting from the crystal as relaxed in LAK", "program": "VASP 6.6.1", "run_in": "LAK", "as_run": ["VASP strained the relaxed crystal, in LAK."], "in_general": "The cell is strained slightly along each independent direction, its atoms are relaxed, and the elastic constants are read from the stresses, in the ground state's own method and magnetic order. The moduli are Hill's means for a dense polycrystal at 0 K. They say how a perfect crystal gives at first, and nothing of when it yields or breaks. Our DFT code, VASP or ABINIT gives the forces and stresses, and our own scripts fit the constants to them. Outside our DFT code they also relax the atoms, and they correct VASP's stress for its cutoff."}, "notes": ["VASP strained the relaxed crystal, in LAK."], "caution": "Some of these results are doubtful; see the notes after them.", "structure": {"cell": {"a": 12.371, "b": 3.074, "c": 5.859, "beta": 103.79}, "sites": [["Ga", "4i", 0.0901, 0, 0.294], ["Ga", "4i", 0.3413, 0, 0.1863], ["O", "4i", 0.1629, 0, 0.6089], ["O", "4i", 0.1738, 0, 0.0644], ["O", "4i", 0.4961, 0, 0.7571]], "relaxed_in": "LAK", "starting_structure": "a measured one from the Crystallography Open Database"}, "values": {"bulk_modulus_in_GPa": null, "shear_modulus_in_GPa": null, "Young's_modulus_in_GPa": null}, "notes_on_the_results": {"notes": ["Stiffness: no reliable result. Two cells with opposite strains lie on average 0.19 meV per atom lower than they would if their stress were linear in the strain, so the stresses give no reliable elastic constants. That happens where the atoms are about to shift off their places, and any strain of that kind tips them.", "A linear fit to the stresses all the same gives, in GPa, C₁₁ = 237, C₁₂ = 114, C₁₃ = 127, C₂₂ = 333, C₂₃ = 72.9, C₃₃ = 349, C₄₄ = 47.5, C₅₅ = 70.3, C₆₆ = 91.1, C₁₅ = −32.4, C₂₅ = 6.7, C₃₅ = 17.2, C₄₆ = 15.3 (atoms relaxed under strains of about 1%, x along a and y in the plane of a and b). Hill's mean of those gives a bulk modulus of 171 GPa and a shear modulus of 74.2 GPa. These numbers may be far off, and don't count as results."]}, "run_times": {"this_calculation": ["The learned potential PET-OMat, finite-difference Hessian to precondition DFT's relaxation, 9 runs (10 atoms): 10 to 11 s each on 4 vCPUs (AMD EPYC), summing to 93 s.", "VASP, LAK relaxation in a fixed cell for the elastic constants, 9 runs (10 atoms, 160 k-points): from 2.9 min (3 steps) to 13 min (11 steps) on 16 vCPUs, summing to 66 min.", "Together these used 18 vCPU-hours."]}}